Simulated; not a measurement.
{"formula": "MgCd2O3", "space_group": "Cmc2_1", "property": "spontaneous polarisation and its reversal", "method": {"name": "r²SCAN, by the Berry phase along a path from a relaxed non-polar structure, at 0 K", "program": "The DFT code, with our own scripts for that structure, the path, the branch and the barrier", "known_error": "In our tests on 22 ferroelectric phases, the polarisation at 0 K was typically 28% from the one measured at finite temperature and usually too high, by half or more in all five with barriers under 5 meV per atom. At worst it was 6.6 times the measured one in SrBi₂Ta₂O₉ and 3.5 times in Sn₂P₂S₆, or 1.9 and 2.3 times other published values, which we took up only after seeing those misses. No measurement tests the barrier or the field."}, "notes": ["The polarisation is the change from the reference, a non-polar structure halfway to the reversed crystal, on the one branch that the Berry phase follows over 7 points of a path from there to the crystal, which are interpolated and not relaxed. It is the charge that this route carries, and one that moves other atoms, or turns whole molecules, can give another size or the opposite sign.", "The reference was relaxed with its symmetry held, and is given with its own axes, origin and order of sites.", "The shifts of the crystal's sites run from the reference to the crystal, and are measured from the mean of the O atoms.", "The ideal field comes from the path's steepest slope of the energy against the polarisation, with the whole crystal turning over at once. Real crystals switch at far lower fields, by moving the walls between domains, if they don't break down first.", "Of five far references that were found, DFT was given only the one that a learned potential, PET-OMat, chose after relaxing each itself. No value here is the potential's.", "The remaining notes are on the crystal's structure and ground state.", "The gap of an oxide of Zn, Cd, In or tetravalent Sn in r²SCAN is often half the real one."], "caution": "Some of these results are doubtful; see the notes after them.", "structure": {"cell": {"a": 10.557, "b": 6.084, "c": 5.445}, "sites": [["Mg", "4a", 0, 0.1609, 0], ["Cd", "8b", 0.1628, 0.3277, 0.4904], ["O", "4a", 0, 0.1365, 0.3602], ["O", "8b", 0.1534, 0.3209, 0.9004]], "relaxed_in": "r²SCAN", "starting_structure": "a calculated one from the Alexandria database"}, "values": {"spontaneous_polarisation_μC_per_cm2": 64.5, "switching_barrier_upper_bound_meV_per_atom": 18.5, "polar_well_depth_upper_bound_meV_per_atom": 6.0, "ideal_switching_field_upper_bound_MV_per_cm": 12.3, "its_components_along_the_axes_μC_per_cm2": {"c": 64.5}, "quanta_between_branches_μC_per_cm2": {"c": 49.9}, "shifts_along_the_polarisation_Å": {"Mg": 0.62, "Cd": 0.56, "O1": -0.15, "O2": 0.07}, "reference_band_gap_eV": 0.78, "reference_energy_above_the_crystal_meV_per_atom": 6.0, "reference_structure": {"space_group": "Cmcm", "cell": {"a": 11.171, "b": 6.49, "c": 4.604}, "sites": [["Mg", "4c", 0, 0.1587, 0.25], ["Cd", "8g", 0.164, 0.6677, 0.25], ["O", "4c", 0, 0.8563, 0.25], ["O", "8g", 0.1536, 0.3192, 0.25]]}}, "ground_state": {"method": "r²SCAN", "program": "dft", "energy_above_hull_meV_per_atom": 85, "magnetic_order": "none"}, "notes_on_the_results": {"notes": ["The path has a hump, 48% of the way from the crystal to the reference. It may be far smaller or absent on a better path, and another route could be easier. Without the hump, the barrier would be the reference's own height.", "The path has a gap at every point that was calculated.", "The search went on to far references, which take a large shear, or a shift of over 1.2 Å for some atom or 0.56 Å as a root mean square. Their paths' values are printed only for comparison, since a real crystal may well not switch by so long a route.", "A far one, in space group I4/mmm, lies 8.7 meV per atom above the crystal. Its unrelaxed path's barrier is 100 meV per atom, and it carries 64.5 μC/cm²."]}, "run_times": {"this_property": ["r²SCAN relaxation, 2 runs (12 atoms, 72 k-points): 18 s (9 steps) and 21 s (11 steps) on 4 vCPUs (AMD EPYC).", "r²SCAN relaxation, 2 runs (12 atoms): 6 s (120 k-points, 2 steps) and 7 s (160 k-points, 4 steps) on 16 vCPUs (AMD EPYC).", "r²SCAN single point, 3 runs: from 5 s (6 atoms, 512 k-points) to 9 s (12 atoms, 256 k-points) on 4 vCPUs (AMD EPYC), summing to 23 s.", "r²SCAN single point with band energies (12 atoms, 175 k-points, bands at 152 k-points): 10 s on 16 vCPUs (AMD EPYC).", "r²SCAN single point with band energies, 4 runs: from 5 s (6 atoms, 400 k-points, bands at 157 k-points) to 7 s (12 atoms, 175 k-points, bands at 18 k-points) on 4 vCPUs (AMD EPYC), summing to 22 s.", "r²SCAN single point with Berry-phase polarisation, 18 runs (12 atoms): from 35 s to 64 s (both of those: 7×7×7 k-mesh) on 4 vCPUs, summing to 14 min.", "The learned potential PET-OMat, screening of polarisation-switching paths (12 atoms, 5 paths): 21 s on 4 vCPUs (Intel Xeon).", "Together these used 69 vCPU-minutes."]}}